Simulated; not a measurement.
{"material": "Hf0.75Zr0.25O2 with Gd on 12.5% of the cation sites and compensating vacancies on 3.12% of the O sites, stress-free", "wanted": "its permittivity, stiffness and piezoelectric constants", "series": ["Fluorite oxides with 4 Gd on cation sites and 2 anion vacancies, in a cell of 32 formula units, stress-free: the host changes", "Hf0.75Zr0.25O2 with 4 X on cation sites and 2 anion vacancies, in a cell of 32 formula units, stress-free: the element X changes", "Hf0.75Zr0.25O2 with 2n Gd on cation sites and n anion vacancies, in a cell of 32 formula units, stress-free: the number n changes"], "method": "Plane-wave PAW DFT in our DFT code, at 0 K, in a neutral periodic cell of 32 formula units, Hf21Zr7Gd4O62, with a smooth cutoff centred at 570 eV (510 in HSE06). Structures were searched with the learned potential PET-MAD, and relaxed on the forces of r²SCAN+rVV10. The cations are in one fixed quasi-random arrangement. Vacancies and guest anions are on the lowest sites that a search of each stress-free phase found. The search for the tetragonal phase leans against forms in which Hf and Zr lose their eighth bond, so such a form can lie lower. The cell's edges are relaxed and its angles held, but for the monoclinic one. The 4f shell of Gd is held in the core. Values in r²SCAN, PBEsol, LDA and HSE06 are each relaxed again in that functional, on its own lattice. Gaps are between the last filled and the first empty level on four k-points that include Γ, after a search for lower electronic states. Optical permittivities and Born charges are by perturbation theory, on k-points that our DFT code refines. The ions' harmonic response, the stiffness and the Berry phases are by finite differences on the k-point (¼, ¼, ¼), and in HSE06 on those four points.", "definitions": "Permittivities are relative and at fixed strain, stiffnesses are at fixed field, and piezoelectric constants are the proper ones. All are those of one domain, with no part from moving walls, hopping defects or a change of phase. Axes 1, 2 and 3 are x, y and z, which lie along or near each cell's a, b and c. In the polar phase a is the long axis, and c points along the polarisation as counted from the fluorite structure. The tetragonal phase has a cell like the fluorite's, and its fourfold axis is that of its largest shift, which is usually a. d33f is along c, with the plane across it clamped. A mean is a third of the trace. The effective polar frequency is that at which one vibration with all the Born charges' strength would give the ions' part of the permittivity. The shifts are means along axis 3, for a field or a strain along it, and linearity is tested only there. Coordinations are Hoppe's effective ones.", "known_errors": ["Mean errors of r²SCAN+rVV10 against measurements at room temperature, with marks that were set beforehand: monoclinic and polar fluorites' static permittivity, 17% on 4 values (mark 25%); bulk yttria-stabilised zirconia's static permittivity, 21% on 4 values (mark 20%) and 44% on 1 change with doping, which misses; doped tetragonal and cubic films' static permittivity, 41% on 6 values (mark 25%), which misses; yttria-stabilised zirconia's optical permittivity, 9% on 1 value (mark 10%).", "For HfO2 and its alloys alone, the sizes were off by these amounts: static permittivity −31 to +145% (8 values).", "For ZrO2 and its alloys alone, the sizes were off by these amounts: static permittivity −11 to +27% (6 values); optical permittivity +9% (1 value).", "Laboratories differ by up to about half on these permittivities. Stiffnesses, piezoelectric constants, strained films and uncompensated vacancies weren't checked against measurements.", "Against denser k-meshes, in one or two doped cells, the semilocal permittivities, stiffnesses and e33 moved by 0.2% at most, and the shears' e by under 2%, but the one k-point splits tetragonal HfO2's two equal principal values by up to 6%.", "In 16 polar cells VASP, along our DFT code's patterns of shifts, differed on average by 2.9% in the ions' part of ε33, 3.7% in e33 and 0.6% in C33.", "In 3 doped hafnias, the standard deviation between two or three quasi-random arrangements was 0 to 2% in the monoclinic phase's mean static permittivity, 1 to 5% in the polar one's, 18 to 39% in the tetragonal one's and 7 to 43% in e33.", "In 5 doped zirconias, the standard deviation between two or three quasi-random arrangements was 0 to 1% in the monoclinic phase's mean static permittivity, 1 to 10% in the polar one's, 2 to 7% in the tetragonal one's and 3 to 32% in e33."], "doubts": ["Some of these results are doubtful; see the notes after them."], "phases": {"polar orthorhombic (Pca2₁)": {"mean_static_permittivity": {"r²SCAN+rVV10": 22.9, "r²SCAN": 23.4, "PBEsol": 24.5, "LDA": 23.3, "HSE06": 22.8}, "static_permittivity_11_22_33": {"r²SCAN+rVV10": [19.9, 23.2, 25.6], "r²SCAN": [20.3, 24.0, 25.9], "PBEsol": [21.2, 25.0, 27.3], "LDA": [20.4, 23.9, 25.7], "HSE06": [19.6, 23.1, 25.7]}, "mean_optical_permittivity": {"r²SCAN+rVV10": 4.69, "r²SCAN": 4.66, "PBEsol": 5.09, "LDA": 5.1, "HSE06": 4.37}, "e33_C_per_m2": {"r²SCAN+rVV10": -0.84, "r²SCAN": -0.73, "PBEsol": -0.73, "LDA": -0.92, "HSE06": -0.67}, "e31_C_per_m2": {"r²SCAN+rVV10": -0.25, "r²SCAN": -0.59, "PBEsol": -0.09, "LDA": 0.05, "HSE06": -0.59}, "e32_C_per_m2": {"r²SCAN+rVV10": -1.11, "r²SCAN": -1.09, "PBEsol": -1.01, "LDA": -1.02, "HSE06": -1.02}, "e15_C_per_m2": {"r²SCAN+rVV10": 0.2, "r²SCAN": 0.1, "PBEsol": 0.22, "LDA": 0.25, "HSE06": 0.08}, "e24_C_per_m2": {"r²SCAN+rVV10": 0.68, "r²SCAN": 0.65, "PBEsol": 0.72, "LDA": 0.81, "HSE06": 0.6}, "d33_pm_per_V": {"r²SCAN+rVV10": -1.5, "r²SCAN": -0.9, "PBEsol": -1.3, "LDA": -2.0, "HSE06": -0.7}, "d31_pm_per_V": {"r²SCAN+rVV10": 1.6, "r²SCAN": 0.1, "PBEsol": 2.4, "LDA": 2.4, "HSE06": -0.1}, "d32_pm_per_V": {"r²SCAN+rVV10": -3.0, "r²SCAN": -2.6, "PBEsol": -3.2, "LDA": -2.9, "HSE06": -2.4}, "d15_pm_per_V": {"r²SCAN+rVV10": 3.5, "r²SCAN": 1.9, "PBEsol": 4.4, "LDA": 4.0, "HSE06": 1.7}, "d24_pm_per_V": {"r²SCAN+rVV10": 8.8, "r²SCAN": 8.5, "PBEsol": 10.1, "LDA": 11.2, "HSE06": 7.7}, "d33f_pm_per_V": {"r²SCAN+rVV10": -2.05, "r²SCAN": -1.77, "PBEsol": -1.75, "LDA": -2.26, "HSE06": -1.56}, "C11_C22_C33_GPa": {"r²SCAN+rVV10": [340, 377, 380], "r²SCAN": [326, 373, 378], "PBEsol": [322, 363, 366], "LDA": [359, 387, 388], "HSE06": [316, 380, 384]}, "C23_C13_C12_GPa": {"r²SCAN+rVV10": [132, 118, 148], "r²SCAN": [130, 109, 138], "PBEsol": [129, 114, 141], "LDA": [141, 134, 159], "HSE06": [129, 102, 133]}, "C44_C55_C66_GPa": {"r²SCAN+rVV10": [78, 63, 102], "r²SCAN": [77, 60, 100], "PBEsol": [72, 57, 96], "LDA": [74, 69, 101], "HSE06": [78, 58, 99]}, "Hill_bulk_and_shear_moduli_GPa": {"r²SCAN+rVV10": [209, 92], "r²SCAN": [202, 90], "PBEsol": [201, 86], "LDA": [222, 93], "HSE06": [199, 91]}, "gap_eV": {"r²SCAN+rVV10": 4.24, "r²SCAN": 4.29, "PBEsol": 3.8, "LDA": 3.8, "HSE06": 5.4}, "lattice_constants_A": {"r²SCAN+rVV10": [5.263, 5.075, 5.127], "r²SCAN": [5.281, 5.087, 5.141], "PBEsol": [5.255, 5.071, 5.12], "LDA": [5.204, 5.033, 5.078], "HSE06": [5.276, 5.087, 5.139]}, "what_explains_them_in_r²SCAN+rVV10": {"volume_per_cation_site_A3": 34.23, "density_g_per_cm3": 9.106, "by_element": {"Gd": {"coordination": 6.8, "bond_A": 2.319, "bader_charge_e": 2.21, "mean_born_charge_e": 4.01, "shift_against_O_pm_per_MV_per_cm": 1.07, "shift_against_O_pm_per_percent_of_strain": -1.31}, "Hf": {"coordination": 6.5, "bond_A": 2.125, "bader_charge_e": 2.72, "mean_born_charge_e": 5.15, "shift_against_O_pm_per_MV_per_cm": 0.91, "shift_against_O_pm_per_percent_of_strain": -0.68}, "Zr": {"coordination": 6.5, "bond_A": 2.142, "bader_charge_e": 2.68, "mean_born_charge_e": 5.28, "shift_against_O_pm_per_MV_per_cm": 0.94, "shift_against_O_pm_per_percent_of_strain": -0.6}, "O": {"coordination": 3.3, "bond_A": 2.142, "bader_charge_e": -1.37, "mean_born_charge_e": -2.6}}, "largest_shear_stress_that_the_held_shape_leaves_GPa": 0.8, "anions'_mean_polar_shift_A": 0.243, "vacancies'_and_guest_anions'_sites": [{"what": "anion vacancy", "bonded_sites": ["Gd", "Hf", "Hf"], "nearest_dopant_A": 2.0, "nearest_vacancy_A": 5.8}, {"what": "anion vacancy", "bonded_sites": ["Hf", "Hf", "Zr"], "nearest_dopant_A": 3.5, "nearest_vacancy_A": 5.8}], "effective_polar_frequency_per_cm": 289, "ions'_part_of_the_permittivity_33": {"linear": 20.9, "between fields of ±1 MV/cm": 20.9}, "with_the_ions_clamped": {"e33_C_per_m2": 0.5, "C33_GPa": 424}, "ions'_part_of_e33_C_per_m2": {"linear": -1.34, "between strains of ±0.5%": -1.35}}}, "tetragonal (P4₂/nmc)": {"mean_static_permittivity": {"r²SCAN+rVV10": 33.9, "r²SCAN": 28.3, "PBEsol": 35.1, "LDA": 33.3, "HSE06": 26.7}, "static_permittivity's_principal_values": {"r²SCAN+rVV10": [29.6, 32.0, 40.1], "r²SCAN": [25.4, 28.4, 31.3], "PBEsol": [31.8, 33.5, 40.1], "LDA": [26.0, 34.6, 39.2], "HSE06": [24.4, 26.6, 28.9]}, "mean_optical_permittivity": {"r²SCAN+rVV10": 4.76, "r²SCAN": 4.69, "PBEsol": 5.16, "LDA": 5.19, "HSE06": 4.4}, "gap_eV": {"r²SCAN+rVV10": 4.61, "r²SCAN": 4.5, "PBEsol": 4.08, "LDA": 4.11, "HSE06": 5.7}, "lattice_constants_A": {"r²SCAN+rVV10": [5.125, 5.118, 5.127], "r²SCAN": [5.142, 5.188, 5.128], "PBEsol": [5.119, 5.113, 5.116], "LDA": [5.061, 5.064, 5.08], "HSE06": [5.138, 5.181, 5.124]}, "share_of_Hf_and_Zr_with_eight_bonds_of_those_that_vacancies_allow": {"r²SCAN+rVV10": 0.81, "r²SCAN": 0.38, "PBEsol": 0.81, "LDA": 0.86, "HSE06": 0.38}, "no_value": {"r²SCAN+rVV10": "It's unstable against some strain, so nothing that rests on its stiffness is given."}, "note": "In r²SCAN+rVV10 it's nearer to the cubic phase than to the tetragonal one.", "what_explains_them_in_r²SCAN+rVV10": {"volume_per_cation_site_A3": 33.62, "density_g_per_cm3": 9.273, "by_element": {"Gd": {"coordination": 7.8, "bond_A": 2.351, "bader_charge_e": 2.22, "mean_born_charge_e": 4.05, "shift_against_O_pm_per_MV_per_cm": 0.85}, "Hf": {"coordination": 6.7, "bond_A": 2.142, "bader_charge_e": 2.73, "mean_born_charge_e": 5.23, "shift_against_O_pm_per_MV_per_cm": 1.88}, "Zr": {"coordination": 7.1, "bond_A": 2.16, "bader_charge_e": 2.69, "mean_born_charge_e": 5.33, "shift_against_O_pm_per_MV_per_cm": 0.01}, "O": {"coordination": 3.5, "bond_A": 2.166, "bader_charge_e": -1.37, "mean_born_charge_e": -2.64}}, "largest_shear_stress_that_the_held_shape_leaves_GPa": 1.0, "anions'_mean_tetragonal_shift_along_a_b_c_A": [0.12, 0.06, 0.13], "vacancies'_and_guest_anions'_sites": [{"what": "anion vacancy", "bonded_sites": ["Hf", "Hf", "Zr", "Zr"], "nearest_dopant_A": 4.2, "nearest_vacancy_A": 5.7}, {"what": "anion vacancy", "bonded_sites": ["Hf", "Hf", "Hf", "Zr"], "nearest_dopant_A": 4.2, "nearest_vacancy_A": 5.7}], "effective_polar_frequency_per_cm": 230, "ions'_part_of_the_permittivity_33": {"linear": 25.4, "between fields of ±1 MV/cm": 36.6}}}, "monoclinic (P2₁/c)": {"mean_static_permittivity": {"r²SCAN+rVV10": 17.8, "r²SCAN": 18.3, "PBEsol": 18.8, "LDA": 17.8, "HSE06": 17.6}, "static_permittivity's_principal_values": {"r²SCAN+rVV10": [15.3, 18.4, 19.8], "r²SCAN": [15.8, 18.8, 20.3], "PBEsol": [16.2, 19.2, 21.0], "LDA": [15.3, 18.3, 19.9], "HSE06": [15.4, 18.0, 19.6]}, "mean_optical_permittivity": {"r²SCAN+rVV10": 4.55, "r²SCAN": 4.52, "PBEsol": 4.92, "LDA": 4.94, "HSE06": 4.23}, "Hill_bulk_and_shear_moduli_GPa": {"r²SCAN+rVV10": [187, 90]}, "gap_eV": {"r²SCAN+rVV10": 4.07, "r²SCAN": 4.11, "PBEsol": 3.61, "LDA": 3.57, "HSE06": 5.24}, "lattice_constants_A": {"r²SCAN+rVV10": [5.31, 5.157, 5.218], "r²SCAN": [5.337, 5.177, 5.224], "PBEsol": [5.313, 5.159, 5.211], "LDA": [5.258, 5.113, 5.173], "HSE06": [5.34, 5.185, 5.215]}, "what_explains_them_in_r²SCAN+rVV10": {"angles_deg": [90.0, 90.0, 98.8], "volume_per_cation_site_A3": 35.3, "density_g_per_cm3": 8.832, "by_element": {"Gd": {"coordination": 6.7, "bond_A": 2.308, "bader_charge_e": 2.2, "mean_born_charge_e": 3.97, "shift_against_O_pm_per_MV_per_cm": 0.55}, "Hf": {"coordination": 6.6, "bond_A": 2.124, "bader_charge_e": 2.72, "mean_born_charge_e": 5.11, "shift_against_O_pm_per_MV_per_cm": 0.54}, "Zr": {"coordination": 6.4, "bond_A": 2.129, "bader_charge_e": 2.67, "mean_born_charge_e": 5.14, "shift_against_O_pm_per_MV_per_cm": 0.54}, "O": {"coordination": 3.4, "bond_A": 2.139, "bader_charge_e": -1.36, "mean_born_charge_e": -2.57}}, "largest_shear_stress_that_the_held_shape_leaves_GPa": 0.5, "vacancies'_and_guest_anions'_sites": [{"what": "anion vacancy", "bonded_sites": ["Gd", "Hf", "Zr"], "nearest_dopant_A": 2.1, "nearest_vacancy_A": 5.5}, {"what": "anion vacancy", "bonded_sites": ["Hf", "Hf", "Zr"], "nearest_dopant_A": 3.6, "nearest_vacancy_A": 5.5}], "effective_polar_frequency_per_cm": 333, "ions'_part_of_the_permittivity_33": {"linear": 13.8, "between fields of ±1 MV/cm": 13.8}}}}, "changes": {"from": "Hf0.75Zr0.25O2, stress-free", "the polar phase's mean static permittivity": {"r²SCAN+rVV10": 1.0, "r²SCAN": 0.8, "PBEsol": 1.3, "LDA": 1.4, "HSE06": 1.1, "methods_agree_on_the_sign": "yes"}, "the polar phase's e33, in C/m²": {"r²SCAN+rVV10": 0.62, "r²SCAN": 0.59, "PBEsol": 0.66, "LDA": 0.62, "HSE06": 0.65, "methods_agree_on_the_sign": "yes"}, "the polar phase's d33 with its plane clamped, in pm/V": {"r²SCAN+rVV10": 1.59, "r²SCAN": 1.51, "PBEsol": 1.86, "LDA": 1.63, "HSE06": 1.65, "methods_agree_on_the_sign": "yes"}, "the tetragonal phase's mean static permittivity": {"r²SCAN+rVV10": -35.0, "r²SCAN": -68.0, "PBEsol": -37.8, "LDA": -17.3, "HSE06": -44.4, "methods_agree_on_the_sign": "yes"}, "the monoclinic phase's mean static permittivity": {"r²SCAN+rVV10": -0.1, "r²SCAN": 0.1, "PBEsol": 0.0, "LDA": -0.2, "HSE06": 0.1, "methods_agree_on_the_sign": "too close to tell"}}, "r²SCAN+rVV10_structure_of_the_polar_phase": {"cell_A": [[10.526, 0.0, 0.0], [0.0, 10.15, 0.0], [0.0, 0.0, 10.253]], "fractional_positions": {"Gd": "0.9858 0.9966 0.0014; 0.7615 0.4840 0.7315; 0.5003 0.4896 0.4987; 0.5130 0.2538 0.2472", "Hf": "0.9837 0.9900 0.5064; 0.0185 0.7575 0.2495; 0.9918 0.4939 0.4934; 0.0177 0.2583 0.7507; 0.7634 0.9909 0.2623; 0.7388 0.7715 0.0195; 0.7357 0.7566 0.5008; 0.7685 0.4917 0.2481; 0.7604 0.2524 0.4838; 0.4796 0.9922 0.9986; 0.4968 0.7664 0.7457; 0.5115 0.7527 0.2426; 0.4823 0.4947 0.0065; 0.5081 0.2616 0.7676; 0.2609 0.9955 0.7492; 0.2610 0.9901 0.2487; 0.2329 0.7577 0.9992; 0.2289 0.7554 0.5024; 0.2663 0.4909 0.2522; 0.2318 0.2653 0.0053; 0.2381 0.2598 0.5034", "Zr": "0.0155 0.7563 0.7539; 0.9817 0.4937 0.9982; 0.0202 0.2609 0.2509; 0.7641 0.9899 0.7502; 0.7349 0.2605 0.9991; 0.4778 0.9779 0.4833; 0.2685 0.4921 0.7503", "O": "0.8552 0.8492 0.8772; 0.8809 0.8489 0.6272; 0.8655 0.8581 0.3822; 0.8742 0.8537 0.1397; 0.9245 0.5962 0.8226; 0.8252 0.5864 0.5430; 0.9366 0.5907 0.3108; 0.8129 0.5956 0.0652; 0.8718 0.3452 0.8737; 0.8968 0.3532 0.6147; 0.8786 0.3603 0.3685; 0.8844 0.3630 0.1237; 0.9283 0.0910 0.8089; 0.8172 0.0858 0.5779; 0.9204 0.1028 0.3406; 0.8087 0.1061 0.1008; 0.6119 0.8626 0.8758; 0.6229 0.9045 0.6206; 0.6120 0.8716 0.3742; 0.6305 0.9047 0.1289; 0.6086 0.6465 0.6314; 0.6767 0.6495 0.3305; 0.5725 0.6628 0.0696; 0.6092 0.3974 0.8735; 0.6324 0.3229 0.6172; 0.6442 0.3839 0.3699; 0.6362 0.4011 0.1174; 0.6756 0.1498 0.8222; 0.6591 0.1222 0.3718; 0.5644 0.1606 0.0502; 0.3583 0.8618 0.8731; 0.3766 0.8577 0.6209; 0.3624 0.8459 0.3748; 0.3839 0.8566 0.1226; 0.4400 0.5988 0.8328; 0.3272 0.6051 0.5854; 0.4319 0.5886 0.3086; 0.3177 0.5970 0.0738; 0.3663 0.3601 0.8798; 0.3842 0.3506 0.6353; 0.3611 0.3570 0.3793; 0.3736 0.3637 0.1218; 0.4319 0.0859 0.8192; 0.3392 0.0996 0.5739; 0.4244 0.0715 0.3194; 0.3177 0.0929 0.0729; 0.1196 0.8886 0.8678; 0.1335 0.8958 0.6222; 0.1119 0.8951 0.3752; 0.1388 0.8856 0.1284; 0.1816 0.6538 0.8257; 0.0699 0.6573 0.5757; 0.1800 0.6560 0.3288; 0.0636 0.6640 0.0691; 0.1168 0.3930 0.8756; 0.1393 0.3952 0.6243; 0.1214 0.3926 0.3752; 0.1320 0.4043 0.1263; 0.1812 0.1575 0.8286; 0.0766 0.1536 0.5769; 0.1817 0.1552 0.3274; 0.0750 0.1713 0.0824"}}, "notes_on_the_results": {"doubts": ["In r²SCAN and HSE06 the tetragonal cell has distorted with the cell's own period, and only 38% of the Hf and Zr that could have eight bonds keep them. That can halve its permittivity. The other methods are in a less distorted form.", "In r²SCAN+rVV10 the tetragonal cell would deform if it were wholly free, so its permittivity is only that of a held cell. The other methods weren't tested for that.", "The tetragonal phase's ions don't respond linearly to fields of ±1 MV/cm in r²SCAN+rVV10, so its linear values may hold only for much smaller ones."]}, "run_times": ["one phase's search with PET-MAD, and its r²SCAN+rVV10 relaxations in our DFT code, 6 runs (94 atoms): 918 to 6,218 s each on 8 vCPUs (AMD EPYC, Intel Xeon).", "r²SCAN+rVV10 relaxations and responses to fields and strains, for 3 phases, in our DFT code (94 atoms): 3,578 s on 16 vCPUs (AMD EPYC).", "the phases relaxed again in r²SCAN, in our DFT code, with steps from PET-MAD (94 atoms): 1,406 s on 8 vCPUs (Intel Xeon).", "r²SCAN relaxations and responses to fields and strains, for 3 phases, in our DFT code (94 atoms): 1,905 s on 16 vCPUs (AMD EPYC).", "the phases relaxed again in PBEsol, in our DFT code, with steps from PET-MAD (94 atoms): 163 s on 8 vCPUs (Intel Xeon).", "PBEsol relaxations and responses to fields and strains, for 3 phases, in our DFT code (94 atoms): 1,945 s on 16 vCPUs (Intel Xeon 6975P-C).", "the phases relaxed again in LDA, in our DFT code, with steps from PET-MAD (94 atoms): 604 s on 8 vCPUs (Intel Xeon).", "LDA relaxations and responses to fields and strains, for 3 phases, in our DFT code (94 atoms): 2,066 s on 16 vCPUs (AMD EPYC 9755).", "HSE06 relaxations and responses to fields and strains, for 3 phases, in our DFT code (94 atoms): 544 s on one H100."]}